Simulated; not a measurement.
{"material": "amorphous Sb₅₉Sn₆Se₃₅", "nominal_atomic_percent": {"Sb": 59.0, "Se": 35.0, "Sn": 6.0}, "how_its_cells_were_made": "A learned potential (a NEP) cooled 6 melts of about 100 atoms (starting temperature 1200 K) at 0.7 to 2.1 K/ps, under 0.3 GPa, and another, PET-MAD, annealed them. VASP, in r²SCAN+rVV10 without spin, then relaxed each glass's atoms and volume at 0 K. The melts were cooled under a load, which was chosen to bring six trial glasses near their measured densities. So fast a quench leaves more disorder than a real glass has, and the composition may really crystallise or unmix.", "cells": 6, "density": {"method": "The volume that VASP's r²SCAN+rVV10 gave after the learned potential's quench.", "known_error": "It was about 4% under the measured density in 32 chalcogenide glasses and films.", "g_per_cm3": 5.75}, "thermal_conductivity": {"method": "Calculated by the harmonic theory of Allen and Feldman, in r²SCAN+rVV10 without spin, by our plane-wave PAW DFT code. That relaxed each cell's atoms again at its volume, to 0.003 eV/Å, and found its force constants by perturbation theory, at 300 eV and Γ. They were interpolated to 4×4×4 wavevectors, with the long-ranged forces of the Born charges. Those forces are left out in cells 2, 3, 4, 5 and 6, and the levels there are smeared by 0.05 eV. A mode's diffusivity sums its couplings to the others by the heat flux, and we gave that sum's delta function a Gaussian's standard deviation of 0.3 to 0.34 meV, which is four spacings of the lower half of the modes. The modes have Bose–Einstein statistics, and the structure is frozen at every temperature. Anharmonicity, the long free paths of sound waves, any electrons' heat and a film's interfaces are left out.", "known_error": "It usually reads low, and it failed its check on changes. For about 35 chalcogenide glasses and films at room temperature, it gave a median of about 0.75 of the measured value, and 0.6 to 1.15 for eight in ten. Most bulk selenides read about 0.7, as did Ge₂Sb₂Te₅, the best-measured film, while one laboratory's films and two Te-rich glasses mostly read high. It followed the changes among bulk Ge–Ga–Se glasses, but among like tellurides it did worse than assuming none. Other temperatures are unchecked, and many such glasses soften or crystallise below 600 K.", "numerical_tests": "In tests on about ten chalcogenide cells, another k-point moved the value at 300 K by up to 4%, and the recommended 500 eV by about 1% at most. Leaving out the Born charges' forces lowered it by 2 to 6%. VASP's force constants, with our own sum, gave 7% more in one cell. Twice the atoms moved GeSe₂'s by −1 ± 3%.", "cautions": ["Some of these results are doubtful; see the notes after them."], "at_300_k_w_per_m_k": 0.176, "its_standard_error_over_the_cells": 0.005, "by_cell_at_300_k_w_per_m_k": {"1": 0.165, "2": 0.193, "3": 0.162, "4": 0.173, "5": 0.185, "6": 0.176}, "thermal_diffusivity_at_300_k_mm2_per_s": 0.134, "by_temperature_w_per_m_k": {"100 K": 0.162, "150 K": 0.17, "200 K": 0.173, "250 K": 0.175, "300 K": 0.176, "400 K": 0.176, "500 K": 0.177, "600 K": 0.177}, "notes_on_the_results": {"cautions": ["In cell 3, some interpolated modes away from Γ are imaginary, and are left out.", "Cell 3: Its response to a field was very uneven, or off by over 10% by the program's estimate, so it was run again without the field.", "Cell 6: It had an imaginary mode of 0.8 cm⁻¹ at Γ, and was pushed along that and relaxed again."]}}, "minimum_thermal_conductivity": {"method": "Cahill and Pohl's formula, for comparison, with the speeds of sound from Voigt's averages of VASP's r²SCAN+rVV10 elastic constants. For those a learned potential proposed how the ions follow a strain.", "known_error": "It reads high. For about 35 chalcogenides, the value at 300 K was a median 1.3 times the measured one, and 1.1 to 2.1 for eight in ten. Such cells' Young's moduli average about 14% under the measured ones, so the speeds are probably a little low.", "longitudinal_and_transverse_speeds_km_per_s": [2.43, 1.33], "at_300_k_w_per_m_k": 0.28, "at_high_temperature_w_per_m_k": 0.29}, "thermodynamics": {"method": "Our harmonic sums over the same r²SCAN+rVV10 modes of our DFT code, at constant volume.", "known_error": "They weren't checked against measurements. They leave out anharmonicity, expansion, the glass transition and the configurational entropy.", "heat_capacity_j_per_g_k": {"100 K": 0.188, "150 K": 0.211, "200 K": 0.22, "250 K": 0.225, "300 K": 0.228, "400 K": 0.23, "500 K": 0.232, "600 K": 0.232}, "vibrational_entropy_at_300_k_j_per_k_and_mole_of_atoms": 46.7, "zero_point_energy_mev_per_atom": 19.7}, "vibrations": {"method": "Our sums over the same harmonic r²SCAN+rVV10 modes and Allen–Feldman diffusivities of our DFT code, with the cells pooled. A participation ratio is 1 where all atoms share a mode's energy equally.", "known_error": "They weren't checked against measurements. In four cells of various glasses, VASP's wavenumbers agreed within about 5 cm⁻¹ (root mean square). So small a cell describes the lowest band poorly, and overstates a localised mode's participation ratio.", "columns": ["per cent of the modes", "their mean diffusivity in mm²/s", "per cent of the conductivity at 300 K", "their mean participation ratio at Γ", "per cent of the infrared intensity at Γ, by the Born charges of cell 1"], "by_wavenumber_per_cm": {"0 to 20": [2.5, 0.571, 10.8, 0.42, 1.0], "20 to 40": [10.5, 0.303, 24.3, 0.51, 3.6], "40 to 60": [14.7, 0.217, 24.3, 0.51, 6.0], "60 to 80": [13.4, 0.166, 16.9, 0.48, 8.0], "80 to 100": [10.2, 0.112, 8.6, 0.36, 8.3], "100 to 120": [6.5, 0.066, 3.2, 0.22, 11.5], "120 to 140": [7.5, 0.049, 2.8, 0.2, 8.1], "140 to 160": [13.3, 0.047, 4.6, 0.25, 17.1], "160 to 180": [9.3, 0.034, 2.3, 0.18, 12.1], "180 to 200": [7.0, 0.034, 1.7, 0.13, 17.2], "200 to 220": [4.8, 0.015, 0.5, 0.07, 7.1], "220 to 240": [0.3, 0.001, 0.0, 0.02, 0.0]}}, "notes_on_the_results": {"remarks": ["4 of the 6 melts showed Bragg peaks at first, and ended amorphous only when cooled again, faster."]}, "run_times": ["r²SCAN+rVV10 relaxation, perturbation theory with a field and Allen–Feldman sums in our DFT code, 2 runs (98 atoms): 979 to 1,175 s each on 16 vCPUs (AMD EPYC).", "r²SCAN+rVV10 relaxation, perturbation theory and Allen–Feldman sums in our DFT code, 5 runs (98 to 102 atoms): 1,011 to 4,083 s each on 16 vCPUs (AMD EPYC, Intel Xeon)."]}